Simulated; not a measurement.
{"film": "amorphous InGaZnO₄ (cooled at 270 K/ps)", "defect": "an oxygen vacancy", "series": "Oxygen vacancies in amorphous InGaZnO₄ (cooled at 270 K/ps), from site to site", "method": "Plane-wave PAW DFT in our DFT code, at the one k-point (¼, ¼, ¼) and at the film's own fixed lattice. r²SCAN found the structures, with the middle of a smooth cutoff at 330 eV in the searches and then at 540 eV. HSE06, DD-PBE0 and HISS are single points at those structures, at 510 eV. DD-PBE0 has 1/ε∞ = 0.279 of exact exchange, by the film's calculated ε∞, and HISS is a double range-separated hybrid. An even number of electrons was relaxed without spin, and then tested for a lower magnetic state in r²SCAN, but in the hybrids only at saddles with a narrow gap. \"HSE06, relaxed\" is no single point, but has each structure converged again in HSE06. At each charge DFT relaxed starting structures about the site, and for a full shell that stayed there a learned potential proposed more. The lowest form at the site was taken, which needn't be the lowest in the cell. Where hops were searched, it then settled, step by step, into any lower minimum that it reaches with its electrons kept, either over less than 0.2 eV or, if that minimum is no hop away, by a way no higher than its lowest hop. Values are for the settled form unless they say otherwise. A vacancy lies at that O site of the perfect film which is left over when all O are matched to those by the least movement, so it can move while trapped electrons stay on some of the same metals. An ionised one often settles at another site, and its main level then includes that move. Annealing, which wasn't done, would let an ionised one find lower sites and the glass close up further about it, and so raise its levels. A formation energy has the Fermi level at the conduction edge, counts O from ½O₂ and H from ½H₂ at rest, and has Kumagai and Oba's correction for a charge's images. A level (q/q′) is the Fermi level at which those charges tie. Levels are counted from the same method's conduction edge in the perfect cell, with its atoms at rest, so a negative one is in the gap and a positive one in the band. That edge is at Γ, from a 2×2×2 mesh. Electrons that spread over more than a quarter of the atoms are the band's, and give no value. Atoms' shares and charges, lengths and harmonic wavenumbers are r²SCAN's. A free energy adds the ideal gas and three modes for each atom that comes or goes, and no other change in the film's vibrations or edges. To see whether the glass itself had relaxed, each full shell's form was undone, with any missing O put back in the best of up to 25 holes. A form one hop away wasn't, and may include such a gain. It's the end of one of the lowest few hops, and others may end lower. In, Ga and Zn count as bonded to O within 2.65, 2.35 and 2.5 Å, and to H within 2.45, 2.2 and 2.25. A bond to O is broken or made if it passes that by 0.15 Å on both sides. Coordinates are in Å from the O, the vacant site, the H or the middle of two H.", "film's_making": "The film is modelled by 8 cubic, periodic and stoichiometric cells of 168 atoms, with no surface and no hydrogen of their own. A learned potential cooled each from a melt, at 270 K/ps from 1,900 to 700 K, at no pressure. r²SCAN relaxed the cells to zero pressure, though a cube keeps a shear stress of about 1 GPa, and aged them: it put a vacancy (neutral, and +2) or a proton at each O, or a hydride beside each metal atom, relaxed, undid that and relaxed again, and kept any form that was over 0.04 eV lower with no O–O or metal–metal bond. A wider search can still find lower ones. A sputtered or ALD film isn't made so, and its structure may differ.", "known_errors": "At 34 sites r²SCAN's search was repeated with twice the effort and another seed. Of their 60 forms, 49 kept their energy within 0.05 eV. Seven came out lower, by up to 0.4 eV (about 30% of r²SCAN's gap), and four higher, by up to 0.75. Forms in five compositions were relaxed again in cells eight times as large, in r²SCAN at the lower cutoff and with no new search. Some bare vacancies then gave their electrons to the band, and fell by 0.4 to 1.5 eV (30% of r²SCAN's gap or more), so the small cell can hold forms that a film wouldn't. They were all three neutral ones whose filled level lay within 0.3 eV of the conduction edge, three of 13 from there to 0.7, and seven of nine at +1 within 0.6, but none of 13 deeper forms. With electrons kept at the defect, 39 levels moved by 0.05 eV (root mean square; 4% of that gap), and 81 formation energies by 0.06, but 20 others, in which more than five atoms move over 0.5 Å, by 0.18 (15%). At the same structures, 16 r²SCAN levels differed in VASP by 0.04 eV, and 40 formation energies by 0.07 (root mean squares; 3 and 5% of the gap). From each method's conduction edge, 29 levels lay on average 0.57 eV higher in r²SCAN than in the RPA with G₀W₀'s edge, and 0.40 higher in HSE06 (19 and 14% of G₀W₀'s gap). DD-PBE0's and HISS's differed from the RPA's by 2 and 5% of it (root mean squares), though their gaps are 17% wider. Where the ionised vacancy barely stays at its site, how far it settles depends on the search. ", "lab_check": "We found no measured thermodynamic level or formation energy of this defect in an amorphous film, so those and their trends with composition are unchecked. In crystalline ZnO, each method makes the vacancy deep, with no stable +1 charge, as is observed. Its filled level's depth there was 32% (1.0 eV) less than its absorption peak's energy in HSE06, which misses our bar of 0.8 eV, and 9 to 11% less in DD-PBE0 and HISS. With no bar set, 53 neutral vacancies' filled levels in amorphous InGaZnO₄ were compared with the mean optical depths of states in two sorts of transistor, which were put down to vacancies only by comparison with DFT. On average HSE06's were 17 and 31% too shallow, DD-PBE0's 36 and 13% too deep, and HISS's within 15%. HSE06's gap of amorphous InGaZnO₄ is 21% under measured ones, and DD-PBE0's and HISS's are 8 to 9% over.", "cell": {"atoms": "In24 Ga24 Zn24 O96", "side_Å": 12.87, "film's_density_g/cm³": 5.75}, "site": "cell 4, site 121 (InGaZn), an O that was chosen at random, apart from its cell's others, but its defect then led to a lower form of the cell, in which it needn't be a typical one", "that_O_in_the_perfect_film": {"its_metals_(and_how_many_O_each_has)": "Ga at 1.87 Å (5 O), Zn at 1.93 Å (4 O), In at 2.09 Å (6 O)", "Bader_charge_e": -1.33, "electron's_potential_energy_over_the_mean_at_O_eV": 0.76, "atoms_within_3.5_Å_xyz": "O 0.00 0.00 0.00; Ga -0.11 -1.09 1.51; Zn -0.27 1.57 1.10; In -0.37 0.25 -2.05; O -1.34 0.17 2.47; O 1.15 -2.57 0.75; O -1.92 -1.29 -1.80; Ga -2.51 -1.59 -0.08; O -1.47 -2.35 1.16; O 1.06 1.79 -2.25; O -1.95 2.33 0.64; O 0.58 -1.60 -2.62; O 1.25 2.03 2.02; O 1.19 -1.00 2.83; Ga 2.57 -2.16 -0.33"}, "cell's_gap_eV": {"r²SCAN": 1.37, "HSE06": 2.5, "DD-PBE0": 3.48, "HISS": 3.4, "HSE06, relaxed": 2.58}, "calculated_static_permittivity_in_the_correction": 12.3, "charges": [{"charge": "+2", "starting_structures": "30, of which 1 went to another place or bonding", "film's_change": {"furthest_move": "Ga by 1.37 Å", "move_over_0.5_Å": "1 Ga and 1 O", "bonds_broken": "2 Ga–O and 1 Zn–O", "bonds_made": "1 In–O and 1 Ga–O"}, "atoms_within_3.5_Å_xyz": "Zn -0.45 1.47 1.44; In -0.44 0.24 -2.49; O -1.84 -1.20 -1.75; O 1.25 1.70 1.95; Ga -2.54 -1.56 -0.10; O -1.95 2.18 0.65; O -1.51 -2.34 1.13; O -1.56 0.17 2.63; O 0.99 1.71 -2.40; Ga -0.84 -1.52 2.59; O 0.59 -1.58 -2.64; O 1.30 -2.78 0.77; O 0.91 -1.20 3.03; Ga 2.64 -2.24 -0.32", "formation_energy_eV": {"r²SCAN": 3.45, "HSE06": 3.65, "DD-PBE0": 4.5, "HISS": 4.57, "HSE06, relaxed": 3.74}, "of_which_the_images'_correction_in_r²SCAN_eV": 0.49, "a_lower_form_one_hop_away": {"hop": "the vacancy moves", "barrier_in_r²SCAN_eV": 0.66, "formation_energy_eV": {"r²SCAN": 2.63, "HSE06": 2.74, "DD-PBE0": 3.57, "HISS": 3.49, "HSE06, relaxed": 2.82}}}, {"charge": "+1", "starting_structures": "3, of which 2 gave electrons to the conduction band", "trapped_electrons": {"of_the_highest_filled_level": "Ga with 3 O has 22% (and gains 0.41 e), Zn with 3 O has 18% (and gains 0.23 e)", "closest_of_those_metals": "Ga–Zn at 2.75 Å, against 4.05 in the perfect film"}, "film's_change": {"furthest_move": "Ga by 1.48 Å", "move_over_0.5_Å": "2 Ga, 2 O and 1 In", "bonds_broken": "3 Ga–O and 1 Zn–O", "bonds_made": "2 In–O and 1 Ga–O"}, "trapped_electrons'_Kohn–Sham_level_eV": {"r²SCAN": -1.09, "HSE06": -1.77, "DD-PBE0": -2.68, "HISS": -2.44, "HSE06, relaxed": -1.71}, "formation_energy_eV": {"r²SCAN": 4.31, "HSE06": 4.42, "DD-PBE0": 4.88, "HISS": 5.13, "HSE06, relaxed": 4.48}, "of_which_the_images'_correction_in_r²SCAN_eV": 0.18}, {"charge": "0", "starting_structures": "33, of which 3 gave electrons to the conduction band", "trapped_electrons": {"of_the_highest_filled_level": "Zn with 2 O has 19% (and gains 0.48 e), Ga with 3 O has 16% (and gains 0.60 e)", "closest_of_those_metals": "Zn–Ga at 2.45 Å, against 4.05 in the perfect film"}, "film's_change": {"furthest_move": "Ga by 1.54 Å", "move_over_0.5_Å": "2 Ga, 5 O and 1 Zn", "bonds_broken": "3 Ga–O and 2 Zn–O", "bonds_made": "2 In–O and 1 Ga–O"}, "atoms_within_3.5_Å_xyz": "Zn -0.37 1.07 0.70; Ga -1.79 -0.78 -0.02; In -0.42 0.27 -2.31; O 0.91 1.71 1.88; O -1.95 -1.30 -1.80; O -1.65 -2.30 1.05; O -1.95 2.26 0.69; O 0.58 -1.57 -2.61; O 1.05 1.72 -2.42; Ga -1.05 -1.58 2.63; O 1.35 -2.86 0.74; O 0.72 -1.20 2.98; O -1.91 -0.03 2.87; Ga 2.67 -2.20 -0.33", "trapped_electrons'_Kohn–Sham_level_eV": {"r²SCAN": -1.11, "HSE06": -1.81, "DD-PBE0": -2.71, "HISS": -2.43, "HSE06, relaxed": -1.85}, "formation_energy_eV": {"r²SCAN": 3.59, "HSE06": 3.41, "DD-PBE0": 3.45, "HISS": 3.69, "HSE06, relaxed": 3.43}}], "level_(+2/0)_from_the_conduction_edge_eV": {"r²SCAN": 0.07, "HSE06": -0.12, "DD-PBE0": -0.52, "HISS": -0.44, "HSE06, relaxed": -0.16}, "that_level_with_the_lower_forms_one_hop_away_eV": {"r²SCAN": 0.48, "HSE06": 0.34, "DD-PBE0": -0.06, "HISS": 0.1, "HSE06, relaxed": 0.3}, "stable_charge_at_the_conduction_edge,_before_any_hop": {"r²SCAN": "+2", "HSE06": "0", "DD-PBE0": "0", "HISS": "0", "HSE06, relaxed": "0"}, "those_methods_agree_on_it": false, "levels_with_every_charge_at_the_chosen_site_eV": {"(+2/+1)": {"r²SCAN": 0.85, "HSE06": 0.77, "DD-PBE0": 0.38, "HISS": 0.57, "HSE06, relaxed": 0.74}, "(+1/0)": {"r²SCAN": -0.72, "HSE06": -1.01, "DD-PBE0": -1.43, "HISS": -1.45, "HSE06, relaxed": -1.05}}, "correlation_energy_U_there,_the_second_electron's_level_less_the_first's_eV": {"r²SCAN": -1.57, "HSE06": -1.77, "DD-PBE0": -1.81, "HISS": -2.01, "HSE06, relaxed": -1.79}, "notes": ["Adding this defect and undoing it lowered the cell by 0.49 eV in r²SCAN, so the search began again from the lower cell, in which the chosen O may have moved, and all values are counted from that.", "At charge +1, the program warns of unconfirmed_state in HSE06, DD-PBE0, HISS and relaxed HSE06.", "In HSE06, HISS and relaxed HSE06, the other charge is the stable one after that hop."], "note_on_the_runs": "A run of rough relaxations has up to four, with the time of all and the steps of the longest.", "run_times": ["rough r²SCAN relaxations of a search, in our DFT code, 125 runs (167 to 168 atoms): 44 to 847 s each on 8 vCPUs (AMD EPYC, Intel Xeon).", "relaxations with a learned potential, and not DFT, 8 runs (167 atoms): 3 to 9 s each on one shared H100.", "r²SCAN relaxation and single point, in our DFT code, 8 runs (167 to 168 atoms): 204 to 537 s each on 8 vCPUs (AMD EPYC).", "single points in HSE06, DD-PBE0, HISS, with the search for lower states, in our DFT code, 4 runs (167 to 168 atoms): 40 to 179 s each on one H200.", "HSE06 relaxation and single point, in our DFT code (167 atoms): 29 s on one H100.", "HSE06 relaxation and single point, in our DFT code, 3 runs (167 to 168 atoms): 23 to 75 s each on one H200.", "the molecule O₂ in each method, in our DFT code (2 atoms): 69 s on one H200.", "r²SCAN force constants by finite differences, in our DFT code (168 atoms): 272 s on 8 vCPUs (Intel Xeon).", "single points in r²SCAN, HSE06, DD-PBE0, HISS, with the search for lower states, in our DFT code (168 atoms): 116 s on one H200.", "single points in HSE06, with the search for lower states, in our DFT code (168 atoms): 37 s on one H200.", "r²SCAN relaxation and single point, in our DFT code (168 atoms): 19 s on one H200."]}